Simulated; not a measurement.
{"series": "On CaF₂(111), one Ca atom takes one OCH₃ after another", "what_changes": "their number", "about": "These values are gathered from the members' own records, and the series may have further members that aren't given here. A pair of members is compared in the methods that have both. The methods disagree on it if two put it in opposite orders, each by more than any stated margin, and it's otherwise too close to tell if one is within that margin. Signs are counted likewise. A percentage is null where the mean size is within the margin. Agreement between methods doesn't show that they're right.", "quantities": [{"quantity": "the energy to take up the last ligand from its acid, in eV", "methods_and_checks": ["A model of a step in thermal atomic layer etching. Materials and reagents are varied systematically, so this pair needn't be a known or workable etch. Each value is the energy of its equation's right side less the left, so a large positive one is a very unfavourable step. What isn't in square brackets is a gas. Each gas is the one written molecule, though some would condense or form dimers, as those of Al and Ga do strongly. Plane-wave PAW DFT, with no zero-point terms. Learned potentials proposed the structures, r²SCAN+rVV10 converged them, and any other method is a single point on those. RPBE has no dispersion term, so can put a state that dispersion binds, as it does a large adsorbed molecule, far too high. This sort missed our check against the temperatures at which chlorosilanes and TiCl₄ begin to etch fluoride powders, which tests only an order. Over 17 cases, the energy of an atom's whole removal from one flat face in r²SCAN+rVV10 put 28 of 38 like pairs (74%) in the measured order, where the mark was 75% and chance gives 50%. Those cases rest on seven slabs, and no other ligand or sort of surface was tested. With two or more ligands on the atom, one search alone can miss a far lower form. "], "members": [{"member": "1", "note": "[surface] + CH₃OH → [Ca with 1 OCH₃] + HF.", "r²SCAN+rVV10": 0.82, "HSE06-D3(BJ)": 0.7, "rev-vdW-DF2": 0.75, "RPBE": 0.89, "ωB97M-V": 0.8}, {"member": "2", "note": "[Ca with 1 OCH₃] + CH₃OH → [Ca with 2 OCH₃] + HF.", "r²SCAN+rVV10": 0.81, "HSE06-D3(BJ)": 0.7, "rev-vdW-DF2": 0.75, "RPBE": 0.93, "ωB97M-V": 0.78}], "agreement": {"margin": 0.03, "all methods but RPBE": {"on_each_member's_sign": {"agree": 2, "disagree": 0}, "on_each_pair's_order": {"agree": 0, "disagree": 0, "too_close_to_tell": 1}}, "all methods": {"on_each_member's_sign": {"agree": 2, "disagree": 0}, "on_each_pair's_order": {"agree": 0, "disagree": 0, "too_close_to_tell": 1}}, "HSE06-D3(BJ) against r²SCAN+rVV10": {"on_each_member's_sign": {"agree": 2, "disagree": 0}, "on_each_pair's_order": {"agree": 0, "disagree": 0, "too_close_to_tell": 1}, "mean_difference": -0.115, "mean_absolute_difference_as_percent_of_the_mean_size": 14.1, "mean_absolute_difference_in_changes_between_members_as_percent_of_their_mean_size": null}, "rev-vdW-DF2 against r²SCAN+rVV10": {"on_each_member's_sign": {"agree": 2, "disagree": 0}, "on_each_pair's_order": {"agree": 0, "disagree": 0, "too_close_to_tell": 1}, "mean_difference": -0.065, "mean_absolute_difference_as_percent_of_the_mean_size": 8.0, "mean_absolute_difference_in_changes_between_members_as_percent_of_their_mean_size": null}, "ωB97M-V against r²SCAN+rVV10": {"on_each_member's_sign": {"agree": 2, "disagree": 0}, "on_each_pair's_order": {"agree": 0, "disagree": 0, "too_close_to_tell": 1}, "mean_difference": -0.025, "mean_absolute_difference_as_percent_of_the_mean_size": 3.1, "mean_absolute_difference_in_changes_between_members_as_percent_of_their_mean_size": null}, "RPBE against r²SCAN+rVV10": {"on_each_member's_sign": {"agree": 2, "disagree": 0}, "on_each_pair's_order": {"agree": 0, "disagree": 0, "too_close_to_tell": 1}, "mean_difference": 0.095, "mean_absolute_difference_as_percent_of_the_mean_size": 11.7, "mean_absolute_difference_in_changes_between_members_as_percent_of_their_mean_size": null}}}, {"quantity": "the energy for the atom to leave with its ligands, in eV", "methods_and_checks": ["A model of a step in thermal atomic layer etching. Materials and reagents are varied systematically, so this pair needn't be a known or workable etch. Each value is the energy of its equation's right side less the left, so a large positive one is a very unfavourable step. What isn't in square brackets is a gas. Each gas is the one written molecule, though some would condense or form dimers, as those of Al and Ga do strongly. Plane-wave PAW DFT, with no zero-point terms. Learned potentials proposed the structures, r²SCAN+rVV10 converged them, and any other method is a single point on those. RPBE has no dispersion term, so can put a state that dispersion binds, as it does a large adsorbed molecule, far too high. This sort missed our check against the temperatures at which chlorosilanes and TiCl₄ begin to etch fluoride powders, which tests only an order. Over 17 cases, the energy of an atom's whole removal from one flat face in r²SCAN+rVV10 put 28 of 38 like pairs (74%) in the measured order, where the mark was 75% and chance gives 50%. Those cases rest on seven slabs, and no other ligand or sort of surface was tested. With two or more ligands on the atom, one search alone can miss a far lower form. "], "members": [{"member": "1", "note": "[Ca with 1 OCH₃] → [vacancy] + CaF(OCH₃).", "r²SCAN+rVV10": 6.39, "HSE06-D3(BJ)": 6.38, "rev-vdW-DF2": 5.81, "RPBE": 4.54, "ωB97M-V": 6.51}, {"member": "2", "note": "[Ca with 2 OCH₃] → [vacancy] + Ca(OCH₃)₂.", "r²SCAN+rVV10": 6.26, "HSE06-D3(BJ)": 6.32, "rev-vdW-DF2": 5.72, "RPBE": 4.3, "ωB97M-V": 6.39}], "agreement": {"margin": 0.03, "all methods but RPBE": {"on_each_member's_sign": {"agree": 2, "disagree": 0}, "on_each_pair's_order": {"agree": 1, "disagree": 0}}, "all methods": {"on_each_member's_sign": {"agree": 2, "disagree": 0}, "on_each_pair's_order": {"agree": 1, "disagree": 0}}, "HSE06-D3(BJ) against r²SCAN+rVV10": {"on_each_member's_sign": {"agree": 2, "disagree": 0}, "on_each_pair's_order": {"agree": 1, "disagree": 0}, "mean_difference": 0.025, "mean_absolute_difference_as_percent_of_the_mean_size": 0.6, "mean_absolute_difference_in_changes_between_members_as_percent_of_their_mean_size": 53.8}, "rev-vdW-DF2 against r²SCAN+rVV10": {"on_each_member's_sign": {"agree": 2, "disagree": 0}, "on_each_pair's_order": {"agree": 1, "disagree": 0}, "mean_difference": -0.56, "mean_absolute_difference_as_percent_of_the_mean_size": 8.9, "mean_absolute_difference_in_changes_between_members_as_percent_of_their_mean_size": 30.8}, "ωB97M-V against r²SCAN+rVV10": {"on_each_member's_sign": {"agree": 2, "disagree": 0}, "on_each_pair's_order": {"agree": 1, "disagree": 0}, "mean_difference": 0.125, "mean_absolute_difference_as_percent_of_the_mean_size": 2.0, "mean_absolute_difference_in_changes_between_members_as_percent_of_their_mean_size": 7.7}, "RPBE against r²SCAN+rVV10": {"on_each_member's_sign": {"agree": 2, "disagree": 0}, "on_each_pair's_order": {"agree": 1, "disagree": 0}, "mean_difference": -1.9, "mean_absolute_difference_as_percent_of_the_mean_size": 30.1, "mean_absolute_difference_in_changes_between_members_as_percent_of_their_mean_size": 84.6}}}, {"quantity": "the energy of the whole removal from this site, in eV", "methods_and_checks": ["A model of a step in thermal atomic layer etching. Materials and reagents are varied systematically, so this pair needn't be a known or workable etch. Each value is the energy of its equation's right side less the left, so a large positive one is a very unfavourable step. What isn't in square brackets is a gas. Each gas is the one written molecule, though some would condense or form dimers, as those of Al and Ga do strongly. Plane-wave PAW DFT, with no zero-point terms. Learned potentials proposed the structures, r²SCAN+rVV10 converged them, and any other method is a single point on those. RPBE has no dispersion term, so can put a state that dispersion binds, as it does a large adsorbed molecule, far too high. This sort missed our check against the temperatures at which chlorosilanes and TiCl₄ begin to etch fluoride powders, which tests only an order. Over 17 cases, the energy of an atom's whole removal from one flat face in r²SCAN+rVV10 put 28 of 38 like pairs (74%) in the measured order, where the mark was 75% and chance gives 50%. Those cases rest on seven slabs, and no other ligand or sort of surface was tested. With two or more ligands on the atom, one search alone can miss a far lower form. "], "members": [{"member": "1", "note": "[surface] + CH₃OH → [vacancy] + CaF(OCH₃) + HF.", "r²SCAN+rVV10": 7.22, "HSE06-D3(BJ)": 7.09, "rev-vdW-DF2": 6.57, "RPBE": 5.43, "ωB97M-V": 7.31}, {"member": "2", "note": "[surface] + 2 CH₃OH → [vacancy] + Ca(OCH₃)₂ + 2 HF.", "r²SCAN+rVV10": 7.88, "HSE06-D3(BJ)": 7.72, "rev-vdW-DF2": 7.22, "RPBE": 6.12, "ωB97M-V": 7.97}], "agreement": {"margin": 0.03, "all methods but RPBE": {"on_each_member's_sign": {"agree": 2, "disagree": 0}, "on_each_pair's_order": {"agree": 1, "disagree": 0}}, "all methods": {"on_each_member's_sign": {"agree": 2, "disagree": 0}, "on_each_pair's_order": {"agree": 1, "disagree": 0}}, "HSE06-D3(BJ) against r²SCAN+rVV10": {"on_each_member's_sign": {"agree": 2, "disagree": 0}, "on_each_pair's_order": {"agree": 1, "disagree": 0}, "mean_difference": -0.145, "mean_absolute_difference_as_percent_of_the_mean_size": 1.9, "mean_absolute_difference_in_changes_between_members_as_percent_of_their_mean_size": 4.5}, "rev-vdW-DF2 against r²SCAN+rVV10": {"on_each_member's_sign": {"agree": 2, "disagree": 0}, "on_each_pair's_order": {"agree": 1, "disagree": 0}, "mean_difference": -0.655, "mean_absolute_difference_as_percent_of_the_mean_size": 8.7, "mean_absolute_difference_in_changes_between_members_as_percent_of_their_mean_size": 1.5}, "ωB97M-V against r²SCAN+rVV10": {"on_each_member's_sign": {"agree": 2, "disagree": 0}, "on_each_pair's_order": {"agree": 1, "disagree": 0}, "mean_difference": 0.09, "mean_absolute_difference_as_percent_of_the_mean_size": 1.2, "mean_absolute_difference_in_changes_between_members_as_percent_of_their_mean_size": 0.0}, "RPBE against r²SCAN+rVV10": {"on_each_member's_sign": {"agree": 2, "disagree": 0}, "on_each_pair's_order": {"agree": 1, "disagree": 0}, "mean_difference": -1.77, "mean_absolute_difference_as_percent_of_the_mean_size": 23.5, "mean_absolute_difference_in_changes_between_members_as_percent_of_their_mean_size": 4.5}}}, {"quantity": "the energy of the whole removal from the bulk crystal, in eV", "methods_and_checks": ["A model of a step in thermal atomic layer etching. Materials and reagents are varied systematically, so this pair needn't be a known or workable etch. Each value is the energy of its equation's right side less the left, so a large positive one is a very unfavourable step. What isn't in square brackets is a gas. Each gas is the one written molecule, though some would condense or form dimers, as those of Al and Ga do strongly. Plane-wave PAW DFT, with no zero-point terms. Learned potentials proposed the structures, r²SCAN+rVV10 converged them, and any other method is a single point on those. RPBE has no dispersion term, so can put a state that dispersion binds, as it does a large adsorbed molecule, far too high. This sort missed our check against the temperatures at which chlorosilanes and TiCl₄ begin to etch fluoride powders, which tests only an order. Over 17 cases, the energy of an atom's whole removal from one flat face in r²SCAN+rVV10 put 28 of 38 like pairs (74%) in the measured order, where the mark was 75% and chance gives 50%. Those cases rest on seven slabs, and no other ligand or sort of surface was tested. With two or more ligands on the atom, one search alone can miss a far lower form. "], "members": [{"member": "1", "note": "[Ca's share of the crystal] + CH₃OH → CaF(OCH₃) + HF.", "r²SCAN+rVV10": 5.28, "HSE06-D3(BJ)": 5.2, "rev-vdW-DF2": 4.77, "RPBE": 3.88, "ωB97M-V": 5.25}, {"member": "2", "note": "[Ca's share of the crystal] + 2 CH₃OH → Ca(OCH₃)₂ + 2 HF.", "r²SCAN+rVV10": 5.95, "HSE06-D3(BJ)": 5.84, "rev-vdW-DF2": 5.42, "RPBE": 4.57, "ωB97M-V": 5.91}], "agreement": {"margin": 0.03, "all methods but RPBE": {"on_each_member's_sign": {"agree": 2, "disagree": 0}, "on_each_pair's_order": {"agree": 1, "disagree": 0}}, "all methods": {"on_each_member's_sign": {"agree": 2, "disagree": 0}, "on_each_pair's_order": {"agree": 1, "disagree": 0}}, "HSE06-D3(BJ) against r²SCAN+rVV10": {"on_each_member's_sign": {"agree": 2, "disagree": 0}, "on_each_pair's_order": {"agree": 1, "disagree": 0}, "mean_difference": -0.095, "mean_absolute_difference_as_percent_of_the_mean_size": 1.7, "mean_absolute_difference_in_changes_between_members_as_percent_of_their_mean_size": 4.5}, "rev-vdW-DF2 against r²SCAN+rVV10": {"on_each_member's_sign": {"agree": 2, "disagree": 0}, "on_each_pair's_order": {"agree": 1, "disagree": 0}, "mean_difference": -0.52, "mean_absolute_difference_as_percent_of_the_mean_size": 9.3, "mean_absolute_difference_in_changes_between_members_as_percent_of_their_mean_size": 3.0}, "ωB97M-V against r²SCAN+rVV10": {"on_each_member's_sign": {"agree": 2, "disagree": 0}, "on_each_pair's_order": {"agree": 1, "disagree": 0}, "mean_difference": -0.035, "mean_absolute_difference_as_percent_of_the_mean_size": 0.6, "mean_absolute_difference_in_changes_between_members_as_percent_of_their_mean_size": 1.5}, "RPBE against r²SCAN+rVV10": {"on_each_member's_sign": {"agree": 2, "disagree": 0}, "on_each_pair's_order": {"agree": 1, "disagree": 0}, "mean_difference": -1.39, "mean_absolute_difference_as_percent_of_the_mean_size": 24.8, "mean_absolute_difference_in_changes_between_members_as_percent_of_their_mean_size": 3.0}}}, {"quantity": "the energy to take up the last ligand from another reagent, in eV", "methods_and_checks": ["A model of a step in thermal atomic layer etching. Materials and reagents are varied systematically, so this pair needn't be a known or workable etch. Each value is the energy of its equation's right side less the left, so a large positive one is a very unfavourable step. What isn't in square brackets is a gas. Each gas is the one written molecule, though some would condense or form dimers, as those of Al and Ga do strongly. Plane-wave PAW DFT, with no zero-point terms. Learned potentials proposed the structures, r²SCAN+rVV10 converged them, and any other method is a single point on those. RPBE has no dispersion term, so can put a state that dispersion binds, as it does a large adsorbed molecule, far too high. This sort missed our check against the temperatures at which chlorosilanes and TiCl₄ begin to etch fluoride powders, which tests only an order. Over 17 cases, the energy of an atom's whole removal from one flat face in r²SCAN+rVV10 put 28 of 38 like pairs (74%) in the measured order, where the mark was 75% and chance gives 50%. Those cases rest on seven slabs, and no other ligand or sort of surface was tested. With two or more ligands on the atom, one search alone can miss a far lower form. "], "members": [{"member": "1", "note": "[surface] + Si(CH₃)₃(OCH₃) → [Ca with 1 OCH₃] + SiF(CH₃)₃.", "r²SCAN+rVV10": 0.28, "HSE06-D3(BJ)": 0.2, "rev-vdW-DF2": 0.25, "RPBE": 0.28, "ωB97M-V": 0.28}, {"member": "2", "note": "[Ca with 1 OCH₃] + Si(CH₃)₃(OCH₃) → [Ca with 2 OCH₃] + SiF(CH₃)₃.", "r²SCAN+rVV10": 0.26, "HSE06-D3(BJ)": 0.19, "rev-vdW-DF2": 0.24, "RPBE": 0.31, "ωB97M-V": 0.27}], "agreement": {"margin": 0.03, "all methods but RPBE": {"on_each_member's_sign": {"agree": 2, "disagree": 0}, "on_each_pair's_order": {"agree": 0, "disagree": 0, "too_close_to_tell": 1}}, "all methods": {"on_each_member's_sign": {"agree": 2, "disagree": 0}, "on_each_pair's_order": {"agree": 0, "disagree": 0, "too_close_to_tell": 1}}, "HSE06-D3(BJ) against r²SCAN+rVV10": {"on_each_member's_sign": {"agree": 2, "disagree": 0}, "on_each_pair's_order": {"agree": 0, "disagree": 0, "too_close_to_tell": 1}, "mean_difference": -0.075, "mean_absolute_difference_as_percent_of_the_mean_size": 27.8, "mean_absolute_difference_in_changes_between_members_as_percent_of_their_mean_size": null}, "rev-vdW-DF2 against r²SCAN+rVV10": {"on_each_member's_sign": {"agree": 2, "disagree": 0}, "on_each_pair's_order": {"agree": 0, "disagree": 0, "too_close_to_tell": 1}, "mean_difference": -0.025, "mean_absolute_difference_as_percent_of_the_mean_size": 9.3, "mean_absolute_difference_in_changes_between_members_as_percent_of_their_mean_size": null}, "ωB97M-V against r²SCAN+rVV10": {"on_each_member's_sign": {"agree": 2, "disagree": 0}, "on_each_pair's_order": {"agree": 0, "disagree": 0, "too_close_to_tell": 1}, "mean_difference": 0.005, "mean_absolute_difference_as_percent_of_the_mean_size": 1.9, "mean_absolute_difference_in_changes_between_members_as_percent_of_their_mean_size": null}, "RPBE against r²SCAN+rVV10": {"on_each_member's_sign": {"agree": 2, "disagree": 0}, "on_each_pair's_order": {"agree": 0, "disagree": 0, "too_close_to_tell": 1}, "mean_difference": 0.025, "mean_absolute_difference_as_percent_of_the_mean_size": 9.3, "mean_absolute_difference_in_changes_between_members_as_percent_of_their_mean_size": null}}}, {"quantity": "the energy of the whole removal from this site by that reagent, in eV", "methods_and_checks": ["A model of a step in thermal atomic layer etching. Materials and reagents are varied systematically, so this pair needn't be a known or workable etch. Each value is the energy of its equation's right side less the left, so a large positive one is a very unfavourable step. What isn't in square brackets is a gas. Each gas is the one written molecule, though some would condense or form dimers, as those of Al and Ga do strongly. Plane-wave PAW DFT, with no zero-point terms. Learned potentials proposed the structures, r²SCAN+rVV10 converged them, and any other method is a single point on those. RPBE has no dispersion term, so can put a state that dispersion binds, as it does a large adsorbed molecule, far too high. This sort missed our check against the temperatures at which chlorosilanes and TiCl₄ begin to etch fluoride powders, which tests only an order. Over 17 cases, the energy of an atom's whole removal from one flat face in r²SCAN+rVV10 put 28 of 38 like pairs (74%) in the measured order, where the mark was 75% and chance gives 50%. Those cases rest on seven slabs, and no other ligand or sort of surface was tested. With two or more ligands on the atom, one search alone can miss a far lower form. "], "members": [{"member": "1", "note": "[surface] + Si(CH₃)₃(OCH₃) → [vacancy] + CaF(OCH₃) + SiF(CH₃)₃.", "r²SCAN+rVV10": 6.67, "HSE06-D3(BJ)": 6.58, "rev-vdW-DF2": 6.06, "RPBE": 4.82, "ωB97M-V": 6.79}, {"member": "2", "note": "[surface] + 2 Si(CH₃)₃(OCH₃) → [vacancy] + Ca(OCH₃)₂ + 2 SiF(CH₃)₃.", "r²SCAN+rVV10": 6.79, "HSE06-D3(BJ)": 6.71, "rev-vdW-DF2": 6.21, "RPBE": 4.89, "ωB97M-V": 6.94}], "agreement": {"margin": 0.03, "all methods but RPBE": {"on_each_member's_sign": {"agree": 2, "disagree": 0}, "on_each_pair's_order": {"agree": 1, "disagree": 0}}, "all methods": {"on_each_member's_sign": {"agree": 2, "disagree": 0}, "on_each_pair's_order": {"agree": 1, "disagree": 0}}, "HSE06-D3(BJ) against r²SCAN+rVV10": {"on_each_member's_sign": {"agree": 2, "disagree": 0}, "on_each_pair's_order": {"agree": 1, "disagree": 0}, "mean_difference": -0.085, "mean_absolute_difference_as_percent_of_the_mean_size": 1.3, "mean_absolute_difference_in_changes_between_members_as_percent_of_their_mean_size": 8.3}, "rev-vdW-DF2 against r²SCAN+rVV10": {"on_each_member's_sign": {"agree": 2, "disagree": 0}, "on_each_pair's_order": {"agree": 1, "disagree": 0}, "mean_difference": -0.595, "mean_absolute_difference_as_percent_of_the_mean_size": 8.8, "mean_absolute_difference_in_changes_between_members_as_percent_of_their_mean_size": 25.0}, "ωB97M-V against r²SCAN+rVV10": {"on_each_member's_sign": {"agree": 2, "disagree": 0}, "on_each_pair's_order": {"agree": 1, "disagree": 0}, "mean_difference": 0.135, "mean_absolute_difference_as_percent_of_the_mean_size": 2.0, "mean_absolute_difference_in_changes_between_members_as_percent_of_their_mean_size": 25.0}, "RPBE against r²SCAN+rVV10": {"on_each_member's_sign": {"agree": 2, "disagree": 0}, "on_each_pair's_order": {"agree": 1, "disagree": 0}, "mean_difference": -1.88, "mean_absolute_difference_as_percent_of_the_mean_size": 27.9, "mean_absolute_difference_in_changes_between_members_as_percent_of_their_mean_size": 41.7}}}]}